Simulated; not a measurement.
{"formula": "SrCaPt2Ga4", "space_group": "Amm2", "property": "optical response and colour of a metal", "method": {"name": "r²SCAN", "program": "dft", "known_error": "In our tests on 21 metals, its reflectance near 633 nm missed the measured one by 4 percentage points in the median, but by 19 to 28 in copper, TiN and AuAl₂, and in an earlier test by 38 in VN."}, "notes": ["The spectrum is that of independent particles, without local fields or spin–orbit coupling. The free electrons' damping isn't calculated, but taken as 0.1 eV. The transitions between bands are smeared by 0.1 eV, and their lifetimes, which would smooth peaks and dips, are left out.", "A reflectance is a flat surface's at normal incidence, and the colour is that of its mirror reflection in daylight. They and ε are means over polarisations. The film is free-standing and has that mean ε, and the sunlight is AM1.5G. The sphere is far smaller than the wavelength, and a value for a range is a mean over photon energy.", "The lowest plasmon is taken as the first energy at which ε₁ rises through zero with an ε₂ under 2, or under 5 if that zero is sharp. The strongest peak of energy loss can lie far higher. Over 8 eV ε₁ often grazes zero, so the plasmon can be many eV wide, and another zero could have counted. Its energy hasn't been tested against measurement."], "structure": {"cell": {"a": 7.225, "b": 4.207, "c": 10.801}, "sites": [["Sr", "2a", 0, 0, 0], ["Ca", "2b", 0.5, 0, 0.1205], ["Pt", "2a", 0, 0, 0.2772], ["Pt", "2b", 0.5, 0, 0.8439], ["Ga", "4c", 0.1975, 0, 0.7185], ["Ga", "4c", 0.3098, 0, 0.3984]], "relaxed_in": "r²SCAN", "starting_structure": "a calculated one from the Open Quantum Materials Database"}, "values": {"unscreened_plasma_energy_of_free_electrons_eV": 4.52, "least_unscreened_plasma_energy_over_polarisations_eV": 3.67, "polarisation_of_plasmon_and_onset": "along b", "lowest_plasmon_eV": 13.19, "interband_onset_eV": null, "reflectance_percent": {"450 nm": 47, "550 nm": 56, "633 nm": 58, "650 nm": 59}, "permittivity_at_633_nm": {"ε1": -5.6, "ε2": 16}, "interband_ε2": {"0.5 eV": 45, "0.75 eV": 43, "1 eV": 28, "1.25 eV": 21, "1.5 eV": 23, "2 eV": 15, "3 eV": 10, "5 eV": 5.6}, "plasmonic_quality_−ε1/ε2_at_633_nm": 0.35, "colour_CIELAB": {"L*": 79, "a*": 1, "b*": 9, "C*": 9}, "sunlight_absorbed_by_an_opaque_piece_percent": 40, "daylight_through_a_10_nm_film_percent": 32, "width_of_hyperbolic_range_eV": 0.0, "absorption_of_a_small_sphere_in_water_um2_per_um3": {"400 to 700 nm": 22, "700 to 1350 nm": 5.8}, "mean_interband_ε2_from_800_to_2500_nm": 31}, "ground_state": {"method": "r²SCAN", "program": "dft", "energy_above_hull_meV_per_atom": 29, "magnetic_order": "none"}, "notes_on_the_results": {"notes": ["The free electrons' plasma energy is 4.52 eV (4.6 along a, 5.2 along b and 3.7 along c). The plasmon is given for light polarised along b, where the crystal conducts best. That polarisation's ε₁ first rises through zero at 4.63 eV, but with an ε₂ of 6.5 that is too damped to count as a plasmon. The lowest zero that is sharp, or has little loss, is the plasmon at 13.19 eV.", "For light polarised along b, the ε₂ of the transitions between bands is already over 1 at 0.3 eV, the lowest energy that is looked at, so no onset is given. A clear window, in which it stays under 1 just above the plasmon, is looked for only where the plasmon lies under 5 eV.", "At 633 nm, by axis, ε is −6.5 + 16i along a, −10 + 15i along b and 0.02 + 16i along c. Depending on the polarisation, it reflects 59% along a, 65% along b and 50% along c, a contrast of 15 points.", "The absorption of a small sphere of it in water has no strong, clear peak between 0.5 and 5 eV, but rises to 84 μm² per μm³ by 5 eV. The sphere's plasmon needs ε₁ near −3.5 and a small ε₂.", "From 4.64 eV to 7.34 eV, ε₁ is negative for one polarisation and positive for another, and that is the widest of several such stretches. But to count as hyperbolic it has to be larger in size than ε₂ in both, and no such range is 0.05 eV wide. Within that stretch it comes nearest at 5.56 eV, where ε is −1.4 + 3.9i along a, −1.3 + 5.1i along b and 1.4 + 4.1i along c."]}, "run_times": {"this_property": ["r²SCAN single point with independent-particle optics (8 atoms, 360 k-points, 124 bands, k·p interpolation between the k-points): 3.2 min on 4 vCPUs (AMD EPYC)."]}}